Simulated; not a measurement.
{"property": "adsorption energy", "adsorbate": "pyrrole", "adsorbate_name": "pyrrole", "adsorbate_formula": "C4H5N", "surface": "bare β-Mo₂N(001)", "series": ["Adsorption of aromatic rings on bare β-Mo₂N(001), changing the ring", "Adsorption of pyrrole on the bare (100) faces of cubic nitrides and carbides, changing the compound"], "definition": "The energy of the slab with one adsorbate, less those of the relaxed clean slab and the free adsorbate, so that a negative one means binding. It has no zero-point, thermal or spin–orbit term.", "method": "Plane-wave PAW DFT, with a dipole correction and Gaussian smearing of 0.2 eV, extrapolated to none. r²SCAN+rVV10 relaxed the slabs at a cutoff of 570 eV with a shifted 2×2 mesh, and their energies are single points with a Γ-centred 3×3 mesh. rev-vdW-DF2 and vdW-DF2 each relaxed the lowest structure and its references again, with no search of its own (so a looser form may be lower in it) and with the slab scaled to its own lattice, at 510 eV (570 for vdW-DF2). The free adsorbate is in a box, at Γ with 0.01 eV of smearing, relaxed from a conformer that the learned potential OrbMol chose. The DFT code's cutoffs are the middle of a smooth edge, and its single points have its search for lower electronic states. The slab's runs have no spin, though r²SCAN+rVV10 would lower the clean one's free energy at this smearing by 0.04 eV by making it magnetic, which is probably an artefact.", "slab": "The slab was cut from the bulk crystal, with 4 atomic layers. The lowest 2 are held at the bulk's places. The best arrangements from annealing with the learned potential PET-MAD-S were at most 0.01 eV lower in DFT. Its cell has 64 Mo and 32 N, and one adsorbate on one side, which is 0.69 per nm².", "search": "The learned potential PET-MAD with D3 and another learned potential proposed poses from 240 starts and 64 further moves. DFT took a few steps in 10 trials, and went on to relax 3. The search was for the whole molecule, and didn't look for its reactions, whose products may lie much lower. Starts were put in contact, so a barrier may lie between the gas and a structure here.", "known_errors": "Against 5 measured energies of small molecules on RuO₂, IrO₂ and TiN, r²SCAN+rVV10 failed our check. It missed them by 0.47 eV on average (41% of their mean), mostly binding too strongly. The other methods' errors in the energies were 31% in rev-vdW-DF2, 17% in vdW-DF2 and 36% in RPBE. Against the RPA on its own structures, on Cu, Ru, Mo and TiN, r²SCAN+rVV10 bound molecules more strongly by 0.42 eV on average (44%, in 38 cases), and atoms and radicals by 0.45 eV (12%, in 17). rev-vdW-DF2 did so by 21% and 13%. In 70 random cases, two searches that were at least as thorough as this one differed by over 0.05 eV in five (by up to 1.2 eV, or about 50%), and in a sixth only one of them found a minimum with the molecule whole. So a lower structure is missed in a few per cent or more. In 25 cases, 1.3 to 2 times the area moved the energy by 0.02 eV on average (1%), and 0.19 at most. On ten metallic faces two more held layers moved CO's and O's energies by 0.06 eV on average (2%), and by 0.13 at most.", "notes": ["The energies here count from a higher, metastable form."], "adsorption_energy_eV": {"r²SCAN+rVV10": -2.14, "rev-vdW-DF2": -1.87, "vdW-DF2": -0.95}, "agreement": "The 3 functionals agree on the sign. They span 1.19 eV, or 56% of r²SCAN+rVV10's value.", "log10_of_the_desorption_rate_per_s": {"about": "Only an estimate, which takes the binding energy for the barrier. Its prefactor of 1e16 per second is assumed, and could be off by two or three powers of ten. Each 0.1 eV of error in the energy is about another, and r²SCAN+rVV10 mostly binds too strongly, so the true rate is probably higher, and may lie outside the range. A reaction may come first.", "150 °C": {"r²SCAN+rVV10": -9, "range_over_the_functionals": [-9, 5]}, "300 °C": {"r²SCAN+rVV10": -3, "range_over_the_functionals": [-3, 8]}}, "in_r²SCAN+rVV10": {"geometry": {"about": "A bond here is a distance within 0.4 Å of the sum of two covalent radii, or 0.3 Å with H.", "binding": "4 of its C are each bonded to 1 Mo of the surface; its N is bonded to 1 Mo of the surface.", "bonds_to_the_surface": {"adsorbate C (which had bonds to 1 C, 1 H and 1 N) to surface Mo (which had 2 N among its neighbours)": {"ang": [2.24, 2.24], "bond_index_ICOBI": [0.59, 0.59]}, "adsorbate N (which had bonds to 2 C and 1 H) to surface Mo (which had 3 N among its neighbours)": {"ang": [2.26], "bond_index_ICOBI": [0.42]}, "adsorbate C (which had bonds to 2 C and 1 H) to surface Mo (which had 3 N among its neighbours)": {"ang": [2.44, 2.44], "bond_index_ICOBI": [0.33, 0.33]}}, "height_of_its_lowest_C_over_the_outermost_Mo_and_N_ang": 1.87, "its_most_changed_bonds_free_and_adsorbed_ang": {"C–N": [[1.369, 1.517], [1.369, 1.517]], "C–C": [[1.375, 1.479], [1.374, 1.477], [1.418, 1.42]], "C–H": [[1.077, 1.091], [1.077, 1.09], [1.078, 1.082], [1.078, 1.082]]}, "largest_move_in_the_slab_but_for_H_ang": {"N": 0.52}, "shortest_distance_to_its_periodic_images_ang": 7.97}, "parts_of_the_energy_eV": {"straining_the_slab": 0.84, "straining_the_adsorbate": 2.97, "joining_the_two_in_those_shapes": -5.95}, "rVV10's_term_within_the_whole_eV": -0.56, "bader_charges_e": {"net_on_the_adsorbate's_atoms": -0.91, "at_its_closest_bonds_before_and_after": {"adsorbate C (which had bonds to 1 C, 1 H and 1 N)": [0.39, 0.03], "surface Mo (which had 2 N among its neighbours)": [0.62, 0.9], "adsorbate N (which had bonds to 2 C and 1 H)": [-1.3, -1.05], "adsorbate C (which had bonds to 2 C and 1 H)": [-0.02, -0.2]}}, "dipole_of_the_free_adsorbate_debye": 1.89, "work_function_clean_and_covered_eV": [3.79, 3.36], "d_band_centre_of_the_clean_site_from_the_fermi_level_eV": {"Mo": -0.34}, "other_relaxed_structures": [{"binding": "2 of its C are each bonded to 1 Mo of the surface; 2 of its C are each bonded to 2 Mo of the surface; 1 of its H is bonded to 1 Mo of the surface.", "closest_bonds": ["adsorbate C (which had bonds to 1 C, 1 H and 1 N) to surface Mo (which had 2 N among its neighbours), 2.28 Å", "adsorbate C (which had bonds to 2 C and 1 H) to surface Mo (which had 3 N among its neighbours), 2.30 Å"], "energy_from_the_same_zero_eV": -1.83}], "structure": {"about": "In Å, from the slab's nearest atom, with z along the outward normal.", "cell_ang": [[12.014, 0.0, 0.0], [0.0, 12.014, 0.0], [0.0, 0.0, 27.0]], "adsorbate": ["C 1.13 -2.78 2.22", "C 0.12 -1.78 2.22", "C 0.73 -0.44 2.07", "N 2.23 -0.67 2.12", "C 2.47 -2.17 2.08", "H 1.01 -3.75 2.68", "H -0.84 -1.92 2.69", "H 0.42 0.31 2.80", "H 2.61 -0.28 2.97", "H 3.22 -2.47 2.80"], "nearest_atoms_of_the_slab": ["Mo 0.00 0.00 0.00", "Mo 2.90 -2.90 0.00", "Mo 2.99 0.09 0.13", "Mo -0.09 -3.00 0.12", "N 1.46 -1.45 -0.15", "N -1.56 1.57 0.38", "N 4.48 -4.46 0.38", "N -1.58 -4.49 0.42", "N 4.49 1.58 0.43", "Mo -3.07 -2.95 -0.02", "Mo -0.04 -5.98 -0.02", "Mo 5.96 -2.96 0.07"]}}, "as_the_other_functionals_relaxed_it": {"rev-vdW-DF2": {"lattice_longer_by_percent": 0.3, "bond_from_its_C_to_Mo_ang": 2.25}, "vdW-DF2": {"lattice_longer_by_percent": 2.9, "bond_from_its_C_to_Mo_ang": 2.33}}, "orbital_levels_from_the_vacuum_eV": {"about": "An empty level within 1.2 eV of the vacuum is left out.", "r²SCAN+rVV10": {"free_adsorbate": {"highest_filled": -5.29}}}, "runs_below": "They are those on the slab with its adsorbate, and any that ran out of memory. The references' had like inputs, and are left out with their warnings. The first steps were stopped after six on purpose, which the DFT code can call a failure.", "run_times": ["relaxations with a learned potential, and not DFT (106 atoms): 31 s on one shared H100.", "search for poses with the learned potential PET-MAD-S 1.6.0 and D3 (106 atoms): 894 s on 16 vCPUs (AMD EPYC).", "r²SCAN+rVV10 first steps from several poses in the DFT code, 3 runs (106 atoms): 754 to 2,685 s each on 8 vCPUs (Intel Xeon).", "r²SCAN+rVV10 relaxation, 3 runs (106 atoms): 335 to 769 s each on 8 vCPUs (AMD EPYC, Intel Xeon).", "r²SCAN+rVV10 single point, 4 runs (106 atoms): 759 to 2,196 s each on 16 vCPUs (Intel Xeon).", "rev-vdW-DF2 relaxation (106 atoms): 217 s on 8 vCPUs (AMD EPYC).", "rev-vdW-DF2 single point (106 atoms): 246 s on 16 vCPUs (Intel Xeon).", "vdW-DF2 relaxation (106 atoms): 307 s on 8 vCPUs (AMD EPYC).", "vdW-DF2 single point (106 atoms): 147 s on 16 vCPUs (AMD EPYC)."]}